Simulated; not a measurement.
{"formula": "Sc6SnGe2Se3", "space_group": "C2/m", "property": "orbital make-up of the electronic states", "method": {"name": "r²SCAN, with Löwdin's projections of the states", "program": "our DFT code", "known_error": "In our tests on 61 crystals, our DFT code and VASP agreed within 0.05 eV on a centre and 1 point on a share nine times in ten, but another choice of orbitals often changes a share by 10 to 60% of itself, and typically moves a centre by 0.1 eV, or by 0.3 for an early metal's d and 0.7 for a metal's p."}, "notes": ["Our DFT code projects the states on free atoms' orbitals, made orthogonal by Löwdin's method, and our own script averages over energy, so counts and shares are approximate.", "A shell's centre is the mean energy of the middle 80% of its filled states, over all its element's atoms, and its marks are the means around their 10% and 90% points. Its count includes its share of the bonds, so a formally empty shell has one too.", "Energies are from the Fermi level, and states are counted down to −17 eV. A shell may have gaps between its marks, so its centre is a mean and needn't be a level. Weight in a distant band can pull a mark far out, and the centre too.", "Densities of states are of both spins, and are converged to about 5%, except beside narrow peaks and in dips. Those at the Fermi level are averaged over about 0.1 eV, so beside a steep edge they take in its tail.", "The rest of the states lies in shells that aren't named, such as most elements' outer s, or in no orbital, as between the atoms. Most metals' empty p shells aren't projected on, so their neighbours' counts and shares take in part of that weight.", "The d shell of Sc is wide enough to take in part of the neighbours' states, so its weight in the filled states and at the Fermi level can be too high.", "These states are calculated without spin–orbit coupling, which would split Se 4p and Sn 5p."], "structure": {"cell": {"a": 17.261, "b": 3.897, "c": 7.957, "beta": 104.07}, "sites": [["Sc", "4i", 0.1719, 0, 0.5752], ["Sc", "4i", 0.1705, 0, 0.0975], ["Sc", "4i", 0.496, 0, 0.7386], ["Sn", "2a", 0, 0, 0], ["Ge", "4i", 0.3334, 0, 0.666], ["Se", "2c", 0, 0, 0.5], ["Se", "4i", 0.3341, 0, 0.1683]], "relaxed_in": "r²SCAN", "starting_structure": "a calculated one from the Alexandria database"}, "values": {"filled_shells": {"Sc 3d": {"electrons_per_atom": 1.8, "centre_eV": -2.33, "lower_mark_eV": -6.7, "upper_mark_eV": -0.5}, "Sn 5s": {"electrons_per_atom": 1.4, "centre_eV": -7.31, "lower_mark_eV": -8.2, "upper_mark_eV": -5.3}, "Sn 5p": {"electrons_per_atom": 3.3, "centre_eV": -1.72, "lower_mark_eV": -4.2, "upper_mark_eV": -0.5}, "Ge 4s": {"electrons_per_atom": 1.5, "centre_eV": -8.25, "lower_mark_eV": -8.9, "upper_mark_eV": -6.6}, "Ge 4p": {"electrons_per_atom": 3.4, "centre_eV": -1.79, "lower_mark_eV": -3.7, "upper_mark_eV": -0.7}, "Se 4p": {"electrons_per_atom": 4.8, "centre_eV": -4.33, "lower_mark_eV": -5.5, "upper_mark_eV": -2.9}}, "states_at_the_fermi_level_per_eV_per_atom": 0.2, "mean_states_per_eV_per_atom_in_ranges_from_the_fermi_level": {"−1.5 to 0 eV": 0.51, "−0.3 to 0 eV": 0.25, "0 to 0.3 eV": 0.18, "0 to 1.5 eV": 0.43}, "shares_at_the_fermi_level_percent": {"Sc 3d": 69, "Sn 5p": 12, "Ge 4p": 11, "Se 4p": 5, "the rest": 3}, "states_at_the_fermi_level_per_eV_per_atom_of_its_element": {"Sc 3d": 0.28, "Sn 5s": 0.001, "Sn 5p": 0.3, "Ge 4s": 0.001, "Ge 4p": 0.13, "Se 4p": 0.041}}, "ground_state": {"method": "r²SCAN", "program": "our DFT code", "energy_above_hull_meV_per_atom": 45, "magnetic_order": "none"}, "notes_on_the_results": {"notes": ["Within 1.5 eV of the Fermi level the density of states, per eV and atom and averaged over about 0.1 eV, is highest (0.96) at the upper end of that range. Within 1.5 eV of the Fermi level it is lowest (0.18) at +0.10 eV."]}, "run_times": {"this_property": ["Our DFT code, r²SCAN single point with density of states (12 atoms, 405 k-points, 2,601-point k-mesh for the density of states): 73 s on 16 vCPUs (AMD EPYC)."]}}